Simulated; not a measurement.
{"material": "amorphous W₇₆P₂₄", "nominal_atomic_percent": {"P": 24.0, "W": 76.0}, "how_its_cells_were_made": "The learned potential PET-MAD-S 1.6 cooled 6 melts of about 100 atoms (starting temperature 2900 to 3300 K) at 32 to 37 K/ps, with its pressure corrected to DFT's, to 45% of their starting temperature, and then to 300 K in a few ps. VASP, in r²SCAN at one k-point, without spin, then relaxed each glass's atoms and volume at 0 K. So fast a quench leaves more disorder than a real glass has, and the composition may really crystallise or unmix.", "cell": "Number 3 of 6. One cell's values scatter about the glass's.", "atoms_in_the_cell": {"P": 24, "W": 76}, "structure": {"method": "A learned potential's quench, relaxed in r²SCAN by VASP.", "cubic_cell_side_angstrom": 11.54, "positions_angstrom": {"P": [[10.92, 10.96, 3.05], [2.35, 6.49, 6.61], [7.61, 7.47, 7.74], [6.9, 10.15, 4.4], [1.85, 2.35, 0.2], [7.8, 0.59, 7.61], [3.88, 5.83, 9.21], [8.02, 11.02, 1.05], [0.24, 2.05, 8.21], [4.54, 2.48, 6.03], [3.75, 3.92, 2.07], [2.39, 8.81, 2.73], [9.49, 8.97, 10.62], [0.14, 6.12, 3.25], [7.35, 5.0, 0.9], [0.85, 9.01, 0.24], [5.26, 0.67, 1.78], [8.07, 4.09, 7.67], [7.69, 5.11, 4.16], [10.18, 3.41, 10.74], [4.42, 6.17, 4.23], [10.42, 3.23, 2.03], [10.76, 4.79, 6.97], [4.53, 8.53, 11.42]], "W": [[5.78, 4.74, 5.67], [1.86, 11.05, 3.22], [10.27, 4.33, 4.13], [4.53, 7.38, 6.31], [11.22, 6.97, 5.74], [0.19, 1.24, 1.67], [4.02, 1.21, 8.32], [5.76, 2.93, 0.84], [6.26, 2.61, 7.75], [8.78, 11.38, 10.26], [1.66, 11.28, 11.52], [10.25, 0.24, 7.89], [2.2, 2.84, 9.43], [0.73, 4.64, 10.85], [8.55, 9.61, 8.34], [6.23, 9.66, 2.12], [9.82, 1.41, 3.7], [4.02, 1.01, 11.01], [2.01, 9.29, 5.57], [10.42, 10.63, 0.62], [8.96, 2.3, 8.99], [8.83, 8.56, 5.61], [6.14, 5.58, 8.2], [8.64, 5.84, 6.28], [0.94, 2.26, 4.09], [2.27, 6.91, 4.21], [3.31, 3.84, 4.37], [6.7, 9.48, 10.85], [2.55, 7.28, 10.47], [6.37, 9.3, 6.55], [1.24, 4.06, 2.07], [4.38, 9.45, 4.33], [3.85, 10.4, 1.29], [5.43, 2.39, 3.69], [4.77, 3.61, 9.86], [5.97, 0.48, 5.85], [9.68, 5.28, 0.72], [3.3, 4.99, 0.06], [11.51, 8.69, 3.77], [6.66, 7.5, 4.1], [11.06, 9.62, 6.71], [5.74, 5.14, 2.61], [8.89, 9.56, 2.95], [6.62, 1.56, 10.22], [10.29, 7.89, 1.25], [10.32, 7.54, 8.08], [1.4, 6.88, 1.37], [1.94, 2.36, 6.62], [3.25, 0.53, 5.18], [9.82, 5.19, 9.18], [8.84, 1.84, 0.59], [3.04, 1.63, 2.28], [1.61, 11.4, 7.92], [1.07, 5.55, 8.41], [8.05, 7.13, 10.2], [7.95, 3.3, 2.65], [7.45, 4.21, 10.24], [3.59, 4.38, 7.34], [5.62, 6.27, 11.14], [9.33, 6.84, 3.55], [11.33, 1.29, 10.42], [1.11, 4.66, 5.48], [7.94, 2.82, 5.35], [8.82, 11.31, 5.57], [6.04, 10.97, 8.76], [3.94, 10.15, 7.17], [3.38, 10.05, 9.88], [10.51, 2.48, 6.17], [7.35, 0.7, 3.12], [4.28, 7.48, 2.03], [1.76, 8.34, 8.11], [11.38, 7.12, 10.47], [5.13, 8.09, 8.97], [0.27, 0.11, 5.4], [0.04, 9.88, 9.56], [7.42, 7.38, 1.51]]}}, "density": {"method": "The volume that VASP's r²SCAN gave after the learned potential's quench.", "known_error": "Against 31 measured amorphous metals it was 3% high on average, and its root-mean-square error in a change was 9%.", "g_per_cm3": 15.9}, "resistivity": {"method": "Calculated by the Kubo–Greenwood formula, in r²SCAN without spin, by our plane-wave PAW DFT code, at 500 eV on a shifted 3×3×3 mesh. The formula's delta function is broadened to a half-width of 0.1 eV at 1/e of its height. The conductivity is averaged over the axes. The structure is VASP's relaxed one, with no thermal motion, so the temperature enters only by the Fermi function. Spin–orbit coupling, localisation beyond the cell, and a real sample's impurities, voids and surfaces are left out.", "known_error": "It narrowly missed our bar on 93 measured amorphous metals with under 40% of Mn, Fe and Co. It was about 10% low on average, and the root-mean-square error of the logarithm was 26% (32% among films), against 53% for one constant. By a split made afterwards, the 71 that are based on transition metals give 21% against 28%, with 83% of clearly different pairs in the right order, where our bar is 85%. All ten that measure over 300 µΩ cm came out at 0.4 to 0.7 of that. Only one of the 93 held nitrogen, and none was a boride or phosphide of an early transition metal.", "cautions": ["Some of these results are doubtful; see the notes after them."], "at_300_k_microohm_cm": 175.0, "at_other_broadenings_microohm_cm": {"0.05 eV": 181.0, "0.2 eV": 168.0, "0.4 eV": 157.0}, "notes_on_the_results": {"cautions": ["In this cell, the program found no broadening at which the conductivity is level at 300 K.", "Among the checked alloys that were calculated at 100 to 200 µΩ cm, one constant did as well as this method (22%), so a small difference from another such alloy may not be real."]}}, "density_of_states": {"method": "Our sums over the same levels, in r²SCAN without spin, by our plane-wave PAW DFT code, each broadened by exp(−x²/s²) with s = 0.15 eV, and counting both spins.", "known_error": "It wasn't checked against measurements. A measured Sommerfeld coefficient is larger than the bare one, by the electrons' coupling to vibrations and spins.", "at_the_fermi_level_per_ev_and_atom": 0.54}, "run_times": ["r²SCAN ground state and Kubo–Greenwood sums in our DFT code (100 atoms): 191 s on 16 vCPUs (AMD EPYC)."]}